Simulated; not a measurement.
{"formula": "Mg2GaPN4", "space_group": "Pmn2_1", "property": "point defect", "of": {"defect": "interstitial H"}, "method": {"name": "HSE06 supercell at one k-point, with the atoms held where r²SCAN left them after a search in PBEsol, and corrected for its size", "program": "VASP 6.6.1, with our DFT code for the band gap and the permittivities, and pydefect 0.10.1 for the correction", "known_error": "Hydrogen's levels were 0.09 eV from measured ones on average in eight semiconductors, though in wide gaps it came out deep where a shallow state is also seen."}, "notes": ["Charges from +1 to −1 were calculated, in a supercell of 64 atoms whose images lie 9.8 Å apart. There, at one mean-value k-point, away from Γ, VASP relaxed eleven defect structures with PBEsol, and then, with r²SCAN, the best at each charge that the defect held. A relaxation stops, often at its first step in the second functional, once it is predicted to gain under 4 meV more in the first or 8 meV in the second, and that gain is counted. One that runs out of steps may have up to 50 meV left. The size correction (after Kumagai and Oba) uses a static permittivity of 7.3 to 9.7 by axis.", "Only its likeliest places were calculated, so a lower one may have been missed. Only the nearest neighbours are listed, so longer bonds may be left out.", "The remaining notes are on the crystal's structure and ground state.", "The gap in r²SCAN is typically 20 to 30% too narrow, by our tests."], "caution": "Some of these results are doubtful; see the notes after them.", "structure": {"cell": {"a": 6.144, "b": 5.633, "c": 5.075}, "sites": [["Mg", "4b", 0.2479, 0.171, 0], ["Ga", "2a", 0, 0.3542, 0.4933], ["P", "2a", 0, 0.6644, 0.9904], ["N", "2a", 0, 0.3924, 0.1112], ["N", "2a", 0, 0.6553, 0.667], ["N", "4b", 0.2226, 0.8126, 0.089]], "relaxed_in": "r²SCAN", "starting_structure": "a calculated one from the Alexandria database"}, "values": {"host_band_gap_eV": 4.05, "stable_charges": [1, -1], "transition_levels": [{"charges": "+1/-1", "above_valence_band_eV": 2.78, "below_conduction_band_eV": 1.27}]}, "ground_state": {"method": "r²SCAN", "program": "our DFT code", "energy_above_hull_meV_per_atom": 34, "magnetic_order": "none"}, "notes_on_the_results": {"notes": ["VASP then ran HSE06 on four of the defect's structures and on the perfect cell, with the atoms held. Those are the states that were stable in r²SCAN or might become so, and the hybrid hasn't tested any other charge. The valence-band top is the perfect cell's highest level, moved by r²SCAN's step from its k-point to the true top, and the gap of 4.0 eV is HSE06's by our DFT code.", "As the Fermi level rises through the gap, the defect's charge goes from +1 to −1. (+1/−1) lies 2.78 eV above the valence-band top and 1.27 eV below the conduction-band bottom. It takes more than one electron at once (negative U), and there the charge 0 lies 1.20 eV higher.", "Counting from the valence-band top, the study from r²SCAN's energies, in the same gap, has (+1/−1) at 2.74 eV.", "At a charge of +1, it has 1 N at 1.06 Å. At a charge of −1, it has 1 Ga at 1.86 Å, 4 Mg at 1.90 to 2.41 Å and 2 N at 2.19 Å.", "HSE06 often makes so wide a gap too narrow, by a few tenths of an eV or, in the widest, by over 2 eV, so levels may lie further from one edge or both than is given, and one just inside the true gap may be missed."]}, "run_times": {"this_property": ["Our DFT code, r²SCAN single point (16 atoms, 54 k-points): 19 s on 4 vCPUs (Intel Xeon Platinum 8375C).", "Our DFT code, HSE06 single point with band energies (16 atoms, 36 k-points, bands at 1 k-point): 40 s on 16 vCPUs (AMD EPYC).", "Our DFT code, r²SCAN single point with band energies (16 atoms, 108 k-points, bands at 4 k-points): 10 s on 4 vCPUs (Intel Xeon 6975P-C).", "Our DFT code, r²SCAN DFPT Γ-point phonons, permittivity and Born charges with their ground state (16 atoms, 54 k-points, further k-points of its own for the field's response): 47 s on 16 vCPUs (AMD EPYC).", "pydefect, finite-size charge corrections, 19 runs: 2 to 3 s each on 4 vCPUs (AMD EPYC), summing to 45 s.", "Its runs, timed or not, include those on the perfect crystal, and the semilocal search for the defect's structures."]}}